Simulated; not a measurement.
{"formula": "Cu3VTeS3", "space_group": "R3m", "property": "infrared spectrum", "method": {"name": "r²SCAN, from the harmonic vibrations at Γ and the Born charges", "program": "dft", "known_error": "In our tests of r²SCAN on 200 measured infrared and Raman lines of 41 crystals, half of the frequencies were within 1.6% and nine in ten within 7%, soft ones worst, but no intensity was compared with a measurement."}, "notes": ["By symmetry, the optical modes are 5A1 + 7E, seen in both Raman and infrared spectra; and 2A2, seen in neither.", "Only a few kinds of bond are examined in naming a mode's motion, so it may also stretch others.", "The lines are at their harmonic, transverse frequencies. Stability away from Γ wasn't calculated. Intensities are areas, averaged over directions and for a mole of the formula as it's written. A relative one has the largest as 100, and is null where symmetry forbids the line. Brackets give the direction of the field that is absorbed. Only the main shares of the kinetic energy are given.", "The values leave out spin–orbit coupling.", "The remaining notes are on the crystal's structure and ground state.", "r²SCAN puts Cu's and Ag's filled d levels too high, so such a compound's gap is typically 0.6 to 1.1 eV too narrow, and can close."], "values": {"infrared_active_lines": 12, "strongest_line_cm-1": 444, "its_intensity_km_per_mol": 341, "total_intensity_km_per_mol": 494, "highest_polar_longitudinal_frequency_cm-1": 451, "lines": [{"frequency_cm-1": 83, "symmetry": "E (⊥ c)", "relative_intensity": 0, "raman_active": true, "kinetic_energy": "Cu 63%, Te 24%"}, {"frequency_cm-1": 92, "symmetry": "A2", "relative_intensity": null, "raman_active": false, "kinetic_energy": "Cu 86%"}, {"frequency_cm-1": 142, "symmetry": "A1 (∥ c)", "relative_intensity": 1, "raman_active": true, "kinetic_energy": "Cu 71%, Te 23%"}, {"frequency_cm-1": 158, "symmetry": "E (⊥ c)", "relative_intensity": 0, "raman_active": true, "kinetic_energy": "Cu 93%"}, {"frequency_cm-1": 159, "symmetry": "A1 (∥ c)", "relative_intensity": 1, "raman_active": true, "kinetic_energy": "Cu 56%, Te 34%"}, {"frequency_cm-1": 164, "symmetry": "E (⊥ c)", "relative_intensity": 0, "raman_active": true, "kinetic_energy": "Te 47%, Cu 47%"}, {"frequency_cm-1": 194, "symmetry": "E (⊥ c)", "relative_intensity": 12, "raman_active": true, "kinetic_energy": "S 35%, Cu 34%, V 31%"}, {"frequency_cm-1": 265, "symmetry": "A2", "relative_intensity": null, "raman_active": false, "kinetic_energy": "S 86%", "motion": "stretches Cu–S"}, {"frequency_cm-1": 274, "symmetry": "A1 (∥ c)", "relative_intensity": 2, "raman_active": true, "kinetic_energy": "S 40%, Cu 26%, V 23%", "motion": "stretches Cu–S"}, {"frequency_cm-1": 280, "symmetry": "E (⊥ c)", "relative_intensity": 3, "raman_active": true, "kinetic_energy": "S 81%, Cu 18%", "motion": "stretches Cu–S"}, {"frequency_cm-1": 302, "symmetry": "E (⊥ c)", "relative_intensity": 0, "raman_active": true, "kinetic_energy": "S 97%", "motion": "stretches Cu–S"}, {"frequency_cm-1": 320, "symmetry": "A1 (∥ c)", "relative_intensity": 0, "raman_active": true, "kinetic_energy": "S 63%, V 27%", "motion": "stretches Cu–S"}, {"frequency_cm-1": 415, "symmetry": "A1 (∥ c)", "relative_intensity": 25, "raman_active": true, "kinetic_energy": "S 69%, V 30%", "motion": "stretches V–S"}, {"frequency_cm-1": 444, "symmetry": "E (⊥ c)", "relative_intensity": 100, "raman_active": true, "kinetic_energy": "S 50%, V 48%", "motion": "stretches V–S"}]}, "structure": {"cell": {"a": 7.944, "c": 9.149}, "sites": [["Cu", "9b", 0.1622, 0.8378, 0], ["V", "3a", 0, 0, 0.1691], ["Te", "3a", 0, 0, 0.448], ["S", "9b", 0.1829, 0.8171, 0.7537]], "relaxed_in": "r²SCAN", "starting_structure": "a calculated one, made by putting other elements into a structure from the Materials Project or the Crystallography Open Database and relaxing it with the learned potential PET-OMat"}, "ground_state": {"method": "r²SCAN", "program": "dft", "energy_above_hull_meV_per_atom": 0, "magnetic_order": "none"}, "notes_on_the_results": {"notes": ["The Born charges, as means over directions and each element's atoms, are 0.19 for Cu, 1.37 for V, −0.18 for Te and −0.58 for S. A line's dipole needn't follow from the mean Born charges, since their principal values run from −1.27 to 0.36 for Te and from −1.99 to 0.17 for S."]}, "run_times": {"this_property": ["r²SCAN DFPT Γ-point phonons, permittivity and Born charges with their ground state (8 atoms, 128 k-points, further k-points of its own for the field's response): 39 s on 16 vCPUs (Intel Xeon)."]}}